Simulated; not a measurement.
{"formula": "BaIn4Sn2", "space_group": "P4_2/mnm", "property": "Bader charges", "method": {"name": "r²SCAN, with Bader's analysis of the density", "program": "our DFT code", "known_error": "In our tests on over 100 crystals, our DFT code's and VASP's mean charges of an element differed by 0.01 e in the median, and by about 0.3 e at most, in perchlorates, where our DFT code's match a calculation with all the electrons."}, "notes": ["A Bader charge is not an oxidation state: in a salt it's usually smaller, and in an alloy it also counts how the atoms share the space.", "Our own script averages the atoms' charges, and gives any maximum of the density on a bond between two like atoms of a non-metal or metalloid to those atoms.", "Electrons between the atoms, as in an electride, count as an atom's unless the density has a maximum there.", "The values leave out spin–orbit coupling.", "The remaining notes are on the crystal's structure and ground state.", "r²SCAN puts grey tin, the reference for Sn, about 0.1 eV per atom too far below white tin, the metal (against the real difference in Mehl et al., arXiv:2010.07168). So a metal's formation energy can be about 0.1 eV too high for each Sn atom, as our fit to measured intermetallics also finds, with a wide scatter. That changes its energy above the hull only where elemental Sn is a competing phase."], "structure": {"cell": {"a": 9.265, "c": 4.943}, "sites": [["Ba", "2a", 0, 0, 0], ["In", "8i", 0.1524, 0.5839, 0], ["Sn", "4f", 0.2831, 0.2831, 0]], "relaxed_in": "r²SCAN", "starting_structure": "a calculated one from the Alexandria database"}, "values": {"mean_charges_e": {"Ba": 1.29, "In": -0.01, "Sn": -0.63}, "mean_basin_volumes_Å3": {"Ba": 30.9, "In": 27.9, "Sn": 34.7}}, "ground_state": {"method": "r²SCAN", "program": "our DFT code", "energy_above_hull_meV_per_atom": 85, "magnetic_order": "none"}, "run_times": {"this_property": ["Our DFT code, r²SCAN single point with Bader charges (14 atoms, 250 k-points): 44 s on 4 vCPUs (Intel Xeon)."]}}